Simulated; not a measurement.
{"material": "amorphous SiO₂/largely crystalline HfO₂ with an oxide layer of 50% Ag and 50% Ba", "family": "dipole layers between amorphous silica and largely crystalline hafnia", "design": {"dopant": "Ag", "codopant": "Ba", "share": 50}, "added_cations_1e14_per_cm2": {"Ag": 3.63, "Ba": 3.63}, "method": "Learned potentials made this structure. NEP89 quenched the two films, and PET-MAD relaxed them, and then, with every mass set to 25 u, melted the middle of the stack at 5000 K, held it at 3200 K for 4.5 ps, cooled it to 1400 K in 9 ps and then to 100 K, and relaxed it. r²SCAN at 500 eV (PAW, Γ point, dipole correction) then relaxed it for up to 12 steps, towards 0.12 eV/Å. Atoms tagged 0 stayed where the potentials put them, and those tagged 2 moved as one body. The undoped stacks' and crystalline oxides' values were calculated beforehand in the DFT code, with the same PAW files. A threshold shift is the vacuum step of a blank, which is the same stack with a layer of HfO₂, less this stack's.", "check_against_measurements": "This method missed its check: for six elements, differences between mean shifts were 0.32 V off, where 0.25 was allowed and predicting no change gives 0.44. That supports a large change's direction, and not its size. The other quantities are unchecked. No measured shift was compared for Ag. No measured shift was compared for Ba.", "limits": "There is no silicon channel, gate metal or fixed charge, and the layer was put at the interface by hand. The potentials have no explicit long-range electrostatics. PET-MAD's energies favour large dipoles more than r²SCAN's do, so it probably exaggerates differences between layers. The slab's free faces can set its gap. The melt's height is fixed by an assumed volume for each oxide, which the added thickness mostly repeats.", "note": "This is one small glass. Its step scatters from glass to glass by 0.6 to 1.2 V, depending on the layer, so only the mean of many is a prediction. A state's shares are as the DFT code divides it among the atoms, and another division would give other shares.", "zero_of_the_shifts": "The blank only adds HfO₂ to HfO₂, which should shift nothing, yet its vacuum step lies 0.26 ± 0.05 V from that of the stack with no layer, for an unknown cause. So the zero of these shifts is unsure by about that much, and those from the blank were mostly more negative than the measured ones.", "threshold_shift_of_all_cells_V": {"mean": -1.157, "standard_error": 0.089, "cells": 121, "mean_from_the_stack_with_no_layer": -0.899}, "r2SCAN": {"vacuum_step_hafnia_less_silica_eV": -1.939, "slab_gap_eV": 2.694, "highest_filled_state_shares": {"O": 0.4, "Si": 0.03, "Hf": 0.0, "Ba": 0.0, "Ag": 0.57}, "lowest_empty_state_shares": {"O": 0.43, "Si": 0.04, "Hf": 0.04, "Ba": 0.05, "Ag": 0.44}, "threshold_shift_V": 1.191, "largest_force_left_eV_per_angstrom": 0.042, "dopants": {"Ag": {"effective_coordination_number": 3.19, "oxygen_bond_angstrom": 2.279, "share_of_its_oxygens_on_Si": 1.0, "share_of_its_oxygens_on_Hf": 0.1}, "Ba": {"effective_coordination_number": 4.74, "oxygen_bond_angstrom": 2.656, "share_of_its_oxygens_on_Si": 0.67, "share_of_its_oxygens_on_Hf": 0.48}}, "Si_O_Si_bridges": 40, "oxygens_on_one_Si": 16, "O_O_bonds": 0}, "structure_from_the_learned_potentials": {"cell_angstrom": [10.5, 10.5, 29.0], "elements": "O Si Si O Si Si O O O O O O O O Si Si O Si O O Si O Si O O O O O O O O O Si Si Si Si O Si O O O O O O O O O Si Si Si O O Si O Si Si Si O O Si O Si O O O O O O O O Si O O O O Hf O Hf Hf O O Hf O O Hf O O O O O O O O O Hf O O O O Hf Hf O Hf Hf Hf O O Hf O Hf O O Hf Hf Hf O Hf O Hf Hf O Hf O O O O O O O O O O O O Hf O O Hf O O Hf Hf O O Ba Ba Ag O O Ag O Ag O Ag O Ba Ba O", "tags": "00111101010010011110101010000111100000111001111110000100010111100000100121211221211121122222111212121221122221222221121211111112212111122221121211111111111111", "positions_angstrom": [[3.792, 8.636, 7.783], [7.759, 6.128, 6.05], [9.101, 0.665, 8.972], [6.989, 9.792, 12.709], [10.05, 8.934, 8.637], [1.437, 7.541, 12.566], [2.529, 9.743, 5.854], [4.037, 5.091, 9.992], [0.84, 8.974, 7.658], [9.665, 7.407, 9.07], [9.82, 1.981, 8.186], [0.315, 0.647, 6.166], [10.257, 10.142, 9.786], [5.934, 2.507, 5.76], [5.158, 8.145, 8.525], [5.818, 0.251, 12.196], [5.711, 3.785, 17.695], [3.179, 1.123, 9.218], [5.642, 1.496, 13.25], [5.305, 6.587, 8.142], [1.745, 2.713, 14.265], [7.894, 6.068, 7.661], [4.869, 5.122, 11.458], [7.062, 10.428, 5.714], [6.59, 3.124, 9.809], [6.581, 5.103, 5.602], [7.075, 1.338, 7.912], [5.059, 8.904, 5.477], [7.426, 7.683, 5.641], [4.932, 8.363, 10.11], [2.601, 8.068, 11.504], [5.692, 0.773, 10.682], [7.523, 4.131, 10.696], [0.003, 4.905, 6.189], [1.467, 10.311, 6.939], [2.9, 5.617, 5.983], [6.392, 8.9, 7.782], [5.436, 4.038, 6.068], [4.549, 3.656, 12.163], [4.446, 6.246, 12.456], [8.041, 1.057, 10.085], [0.161, 3.307, 6.036], [8.515, 2.015, 5.863], [6.454, 5.296, 11.09], [4.447, 9.764, 12.303], [0.554, 8.903, 12.881], [2.597, 2.234, 10.192], [9.118, 5.202, 16.44], [6.221, 1.583, 9.334], [7.073, 1.446, 6.294], [10.377, 5.223, 7.788], [4.625, 1.343, 8.492], [3.629, 8.592, 6.148], [8.766, 4.896, 9.842], [6.535, 8.962, 6.143], [9.963, 1.967, 6.566], [4.356, 5.309, 8.407], [3.256, 2.025, 13.982], [9.2, 5.596, 5.468], [4.657, 2.773, 13.5], [3.044, 10.21, 10.091], [3.728, 9.076, 10.977], [8.873, 9.86, 7.944], [1.372, 5.433, 5.515], [4.016, 4.548, 5.396], [2.956, 5.472, 7.609], [5.168, 4.098, 7.683], [2.117, 0.875, 8.013], [2.083, 4.282, 14.376], [3.246, 7.139, 5.576], [9.157, 5.873, 8.641], [7.707, 3.806, 19.922], [4.191, 7.452, 23.604], [9.484, 3.975, 17.513], [0.694, 10.266, 23.559], [6.006, 10.318, 19.527], [7.688, 8.975, 20.01], [0.693, 3.646, 22.069], [4.194, 8.898, 22.082], [9.012, 6.342, 17.621], [5.946, 5.061, 21.587], [2.305, 5.111, 19.361], [1.147, 7.502, 16.541], [9.434, 8.826, 18.141], [4.193, 3.645, 22.071], [2.853, 6.902, 18.69], [0.744, 2.293, 13.088], [5.945, 10.311, 21.597], [0.692, 5.012, 23.544], [7.691, 10.265, 23.558], [7.695, 5.013, 23.544], [2.444, 5.06, 21.588], [6.061, 8.984, 17.928], [7.687, 6.29, 19.791], [2.732, 0.068, 19.516], [7.691, 2.208, 23.6], [7.632, 5.217, 15.749], [7.691, 7.452, 23.602], [1.943, 4.529, 17.43], [5.942, 6.308, 23.174], [7.652, 7.709, 18.426], [4.191, 2.206, 23.602], [0.693, 8.9, 22.084], [0.746, 2.695, 17.658], [5.688, 4.992, 16.213], [2.444, 2.531, 21.787], [9.443, 7.785, 21.792], [7.693, 8.899, 22.083], [9.442, 10.312, 21.602], [6.069, 4.882, 19.431], [5.942, 7.785, 21.791], [2.442, 10.312, 21.6], [9.442, 6.306, 23.174], [9.441, 1.064, 23.183], [2.443, 6.307, 23.174], [0.786, 9.456, 19.928], [9.368, 5.032, 19.428], [0.693, 2.208, 23.598], [9.299, 10.441, 19.409], [5.942, 1.06, 23.181], [4.216, 9.104, 19.968], [0.916, 7.976, 18.432], [2.505, 9.368, 17.93], [4.533, 1.014, 19.099], [0.605, 3.796, 19.78], [4.146, 4.31, 19.888], [2.141, 7.219, 14.035], [9.442, 2.533, 21.788], [4.197, 10.264, 23.556], [10.315, 5.372, 15.395], [4.194, 5.011, 23.544], [2.23, 1.754, 18.533], [4.04, 6.266, 16.095], [10.15, 1.16, 18.17], [4.211, 8.024, 17.516], [9.444, 5.06, 21.586], [5.941, 2.532, 21.788], [7.692, 3.647, 22.069], [2.444, 7.786, 21.792], [0.484, 6.353, 19.533], [1.915, 5.878, 15.568], [2.443, 1.062, 23.182], [7.588, 0.912, 19.195], [0.693, 7.452, 23.603], [1.209, 4.157, 10.583], [5.348, 7.879, 13.91], [1.14, 0.595, 11.542], [4.128, 9.067, 15.888], [5.164, 3.602, 14.825], [9.636, 4.991, 13.128], [5.934, 6.413, 17.911], [9.025, 9.331, 12.629], [8.294, 3.601, 11.989], [9.077, 1.549, 12.186], [0.673, 6.27, 11.989], [4.233, 1.734, 16.737], [1.661, 9.658, 15.161], [1.346, 2.107, 15.764]]}, "structure_after_r2SCAN": {"cell_angstrom": [10.5, 10.5, 29.0], "elements": "O Si Si O Si Si O O O O O O O O Si Si O Si O O Si O Si O O O O O O O O O Si Si Si Si O Si O O O O O O O O O Si Si Si O O Si O Si Si Si O O Si O Si O O O O O O O O Si O O O O Hf O Hf Hf O O Hf O O Hf O O O O O O O O O Hf O O O O Hf Hf O Hf Hf Hf O O Hf O Hf O O Hf Hf Hf O Hf O Hf Hf O Hf O O O O O O O O O O O O Hf O O Hf O O Hf Hf O O Ba Ba Ag O O Ag O Ag O Ag O Ba Ba O", "tags": "00111101010010011110101010000111100000111001111110000100010111100000100121211221211121122222111212121221122221222221121211111112212111122221121211111111111111", "positions_angstrom": [[3.792, 8.636, 7.783], [7.759, 6.128, 6.05], [9.082, 0.66, 8.953], [6.991, 9.794, 12.627], [10.038, 8.934, 8.616], [1.388, 7.55, 12.323], [2.529, 9.743, 5.854], [3.981, 5.144, 9.979], [0.84, 8.974, 7.658], [9.648, 7.412, 9.057], [9.82, 1.981, 8.186], [0.315, 0.647, 6.166], [10.229, 10.132, 9.769], [5.934, 2.507, 5.76], [5.158, 8.145, 8.525], [5.796, 0.231, 12.136], [5.629, 3.806, 17.393], [3.184, 1.116, 9.209], [5.589, 1.46, 13.194], [5.305, 6.587, 8.142], [1.68, 2.775, 13.984], [7.894, 6.068, 7.661], [4.873, 5.155, 11.4], [7.062, 10.428, 5.714], [6.563, 3.131, 9.762], [6.581, 5.103, 5.602], [7.075, 1.338, 7.912], [5.059, 8.904, 5.477], [7.426, 7.683, 5.641], [4.991, 8.368, 10.108], [2.627, 7.993, 11.327], [5.683, 0.757, 10.635], [7.465, 4.162, 10.642], [0.003, 4.905, 6.189], [1.467, 10.311, 6.939], [2.9, 5.617, 5.983], [6.392, 8.9, 7.782], [5.436, 4.038, 6.068], [4.61, 3.636, 11.981], [4.501, 6.208, 12.495], [8.039, 1.059, 10.076], [0.161, 3.307, 6.036], [8.515, 2.015, 5.863], [6.42, 5.381, 10.923], [4.438, 9.726, 12.269], [0.554, 8.948, 12.595], [2.626, 2.221, 10.196], [9.032, 5.224, 16.126], [6.189, 1.595, 9.304], [7.073, 1.446, 6.294], [10.377, 5.223, 7.788], [4.625, 1.343, 8.492], [3.629, 8.592, 6.148], [8.764, 4.864, 9.822], [6.535, 8.962, 6.143], [9.963, 1.967, 6.566], [4.356, 5.309, 8.407], [3.162, 2.032, 13.702], [9.2, 5.596, 5.468], [4.601, 2.75, 13.305], [3.069, 10.196, 10.052], [3.746, 9.055, 10.923], [8.865, 9.861, 7.915], [1.372, 5.433, 5.515], [4.016, 4.548, 5.396], [2.956, 5.472, 7.609], [5.168, 4.098, 7.683], [2.117, 0.875, 8.013], [2.077, 4.322, 14.123], [3.246, 7.139, 5.576], [9.157, 5.873, 8.641], [7.619, 3.818, 19.596], [4.101, 7.467, 23.272], [9.381, 3.978, 17.183], [0.603, 10.281, 23.227], [5.936, 10.333, 19.191], [7.6, 8.987, 19.692], [0.603, 3.661, 21.737], [4.103, 8.913, 21.75], [8.946, 6.351, 17.321], [5.855, 5.076, 21.255], [2.214, 5.121, 19.046], [1.045, 7.518, 16.254], [9.345, 8.838, 17.824], [4.102, 3.66, 21.739], [2.756, 6.91, 18.403], [0.67, 2.47, 12.787], [5.855, 10.326, 21.265], [0.602, 5.026, 23.212], [7.6, 10.28, 23.226], [7.605, 5.028, 23.212], [2.353, 5.075, 21.256], [6.012, 9.001, 17.598], [7.618, 6.305, 19.489], [2.636, 0.079, 19.182], [7.6, 2.223, 23.268], [7.532, 5.285, 15.457], [7.6, 7.467, 23.27], [1.86, 4.527, 17.134], [5.852, 6.323, 22.842], [7.578, 7.714, 18.12], [4.1, 2.221, 23.27], [0.603, 8.914, 21.752], [0.657, 2.707, 17.34], [5.585, 5.022, 15.925], [2.353, 2.546, 21.455], [9.353, 7.8, 21.46], [7.602, 8.914, 21.751], [9.351, 10.326, 21.27], [5.982, 4.894, 19.11], [5.852, 7.8, 21.459], [2.352, 10.327, 21.268], [9.352, 6.321, 22.842], [9.351, 1.079, 22.851], [2.352, 6.322, 22.842], [0.693, 9.47, 19.614], [9.28, 5.033, 19.098], [0.602, 2.223, 23.267], [9.217, 10.451, 19.074], [5.852, 1.075, 22.849], [4.136, 9.093, 19.615], [0.824, 7.975, 18.126], [2.4, 9.374, 17.617], [4.442, 1.012, 18.802], [0.513, 3.79, 19.455], [4.059, 4.32, 19.572], [2.04, 7.232, 13.799], [9.351, 2.548, 21.456], [4.106, 10.279, 23.224], [10.246, 5.398, 15.107], [4.103, 5.026, 23.212], [2.145, 1.753, 18.193], [3.946, 6.295, 15.867], [10.072, 1.158, 17.839], [4.133, 8.046, 17.262], [9.353, 5.075, 21.254], [5.85, 2.547, 21.456], [7.601, 3.662, 21.738], [2.353, 7.801, 21.46], [0.396, 6.349, 19.23], [1.858, 5.906, 15.304], [2.352, 1.077, 22.85], [7.51, 0.927, 18.871], [0.602, 7.467, 23.271], [1.234, 4.185, 10.398], [5.55, 7.897, 13.806], [1.124, 0.597, 11.439], [4.087, 9.078, 15.632], [5.046, 3.592, 14.634], [9.575, 5.042, 12.861], [5.844, 6.436, 17.633], [9.022, 9.391, 12.386], [8.085, 3.636, 12.009], [9.091, 1.647, 12.066], [0.6, 6.306, 11.728], [4.184, 1.725, 16.433], [1.636, 9.673, 14.872], [1.245, 2.138, 15.452]]}, "run_times": ["melt and quench of 2 cells with the learned potential PET-MAD, 64 runs (158 atoms): 1,926 to 5,491 s each on 4 vCPUs (AMD EPYC, Intel Xeon).", "r²SCAN relaxation, 122 runs (158 atoms): 113 to 1,238 s each on 16 vCPUs (AMD EPYC, Intel Xeon).", "HSE06 single point, 3 runs (158 atoms): 436 to 869 s each on 16 vCPUs (AMD EPYC, Intel Xeon)."]}